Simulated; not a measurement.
{"formula": "Tm2Ni12P7", "space_group": "P-6", "property": "relaxed structure and formation energy", "method": {"name": "r²SCAN", "program": "our DFT code", "known_error": "On compounds of trivalent lanthanides with 4f in the core in our tests, it missed measured volumes by 1.5% and five formation enthalpies by 0.1 eV per atom on average. Its competing phases and elements may have used any of our builds. Put on one zero, their energies agreed within 0.13 meV per atom in nine of ten, but about one magnetic run in fifty ended in another state."}, "notes": ["A learned potential took the relaxation's first steps, and DFT finished it. No distortion of lower symmetry was looked for, except any that an order of spins or orbitals brings, so the crystal may be unstable against one.", "The hull is built from a list of measured and predicted phases of these elements, in the same method. Most of those were relaxed by a learned potential and then loosely by DFT, which in a few left the potential's cell as it was.", "The states at the Fermi level are averaged over about 0.1 eV.", "A label such as Tm1 counts that element's sites, in the structure's order.", "Our list of phases has no other structure of this formula, so none was compared.", "Tm is calculated as trivalent, with its 4f electrons held in the core, so their moment and levels are left out. Its PAW file is pslibrary's, regenerated with an added f projector that was set by agreement with VASP.", "Holding 4f in the core leaves false steps in formation energy from one lanthanide to the next. The energy above the hull mostly cancels these steps. A frozen 4f shell overstates the lanthanides' contraction."], "values": {"formation_energy_eV_per_atom": -0.818, "energy_above_hull_meV_per_atom": 0, "band_gap_eV": 0.0, "states_at_fermi_level_per_eV_per_atom": 0.47, "unenhanced_sommerfeld_coefficient_mJ_per_K2_per_mol_of_atoms": 1.12, "density_g_per_cm3": 8.27, "volume_Å3_per_atom": 12.03, "magnetic_order_without_4f_moments": "none", "dimensions_of_bonding": 3, "is_polar": false, "nearest_neighbours_Å": {"Ni–P": 2.13, "Tm–P": 2.83}, "neighbours": {"Tm1": "6 P at 2.84 Å, 12 Ni (6 at 2.97, 3 at 3.04 and 3 at 3.19 Å) and 2 Tm at 3.64 Å [TmP₆ trigonal prism; 3 more P at 3.71 Å]", "Tm2": "6 P at 2.83 Å, 9 Ni (6 at 2.91 and 3 at 3.09 Å) and 2 Tm at 3.64 Å [TmP₆ trigonal prism; 3 more P at 3.70 Å]", "Ni1 and Ni3": "4 P at 2.21 to 2.31 Å, 5 Ni at 2.47 to 2.79 Å and 3 Tm at 2.91 to 3.19 Å [NiP₄ tetrahedron, angles 104 to 115°]", "Ni2": "4 P (1 at 2.13, 1 at 2.21 and 2 at 2.29 Å), 7 Ni at 2.47 to 2.68 Å and 1 Tm at 3.04 Å [NiP₄ tetrahedron, angles 98 to 115°]", "Ni4": "5 P (1 at 2.27, 2 at 2.48 and 2 at 2.53 Å) and 9 Ni at 2.62 to 2.91 Å", "P1": "9 Ni (3 at 2.13 and 6 at 2.48 Å) [PNi₉ tricapped trigonal prism]", "P2": "7 Ni at 2.21 to 2.53 Å and 2 Tm at 2.83 Å", "P3": "7 Ni at 2.23 to 2.31 Å and 2 Tm at 2.84 Å"}, "lowest_mixture_of_other_formulas": [{"formula": "Tm6Ni20P13", "space_group": "P-6", "share_of_atoms": 0.619, "formation_energy_eV_per_atom": -0.984, "structure_is_by_analogy": true}, {"formula": "Ni2P", "space_group": "Fm-3m", "share_of_atoms": 0.381, "formation_energy_eV_per_atom": -0.524, "structure_is_from": "Alexandria"}], "energy_above_that_mixture_meV_per_atom": -9}, "structure": {"cell": {"a": 8.953, "c": 3.641}, "sites": [["Tm", "1a", 0, 0, 0], ["Tm", "1d", "1/3", "2/3", 0.5], ["Ni", "3j", 0.1009, 0.3955, 0], ["Ni", "3j", 0.3919, 0.2109, 0], ["Ni", "3k", 0.0483, 0.7654, 0.5], ["Ni", "3k", 0.5448, 0.1173, 0.5], ["P", "1e", "2/3", "1/3", 0], ["P", "3j", 0.0752, 0.6286, 0], ["P", "3k", 0.2609, 0.0389, 0.5]], "relaxed_in": "r²SCAN", "before_relaxation": {"source": "a calculated one from the Materials Project", "space_group": "P-6", "cell": {"a": 8.95, "c": 3.645}, "sites": [["Tm", "1a", 0, 0, 0], ["Tm", "1d", "1/3", "2/3", 0.5], ["Ni", "3j", 0.101, 0.3955, 0], ["Ni", "3j", 0.3915, 0.2108, 0], ["Ni", "3k", 0.0481, 0.7652, 0.5], ["Ni", "3k", 0.5449, 0.1177, 0.5], ["P", "1e", "2/3", "1/3", 0], ["P", "3j", 0.0752, 0.6286, 0], ["P", "3k", 0.2607, 0.0388, 0.5]]}}, "measured": ["Measurements find no magnetic order, down to 2 K, by SQUID magnetometry (Zeppenfeld and Jeitschko, Journal of Physics and Chemistry of Solids, 1993). The calculation holds the 4f electrons of Tm in the core, and so leaves out their moments."], "notes_on_the_results": {"notes": ["Through its 6 P, each Tm shares faces with 2 Tm, edges with 12 Ni, and corners with 18 Ni. Through their 4 P, Ni1 and Ni3 each share edges with 3 Tm and 5 Ni, and corners with 2 Tm and 14 Ni (Ni–P–Ni 104 to 146°). Through its 4 P, Ni2 shares edges with 1 Tm and 7 Ni, and corners with 4 Tm and 12 Ni (Ni–P–Ni 105 to 146°). Through its 5 P, Ni4 shares edges with 1 Tm and 11 Ni, and corners with 4 Tm and 12 Ni (Ni–P–Ni 110 to 140°).", "The formation energy is relative to hcp Tm (taken without spin, though weak 5d moments would lower that metal by about 25 meV per atom in r²SCAN with 4f frozen), ferromagnetic fcc Ni and black P (measured enthalpies usually start from red P or else from white P, which lies higher).", "The Ni₂P in the mixture lies 33 meV per atom below a measured form, which is in space group P-62m (COD 1537576).", "The relaxed crystal is itself among the listed phases, one from the Materials Project, and the Materials Project or the COD lists a sample in its space group.", "No lower state came from starting with parallel spins."]}, "run_times": {"relaxation_and_ground_state": ["The learned potential PET-OMat, first guess at the structure, which DFT may not use (21 atoms): 8 s on 4 vCPUs (AMD EPYC).", "Our DFT code, r²SCAN single point, 2 runs (21 atoms): 29 s (160 k-points, light settings) and 36 s (63 k-points, spin-polarised) on 4 vCPUs (AMD EPYC).", "Our DFT code, r²SCAN single point, 3 runs (21 atoms): from 16 s (160 k-points, spin-polarised, light settings) to 26 s (504 k-points) on 16 vCPUs (AMD EPYC), summing to 61 s.", "Our DFT code, r²SCAN relaxation (21 atoms, 250 k-points, 5 steps): 22 s on 16 vCPUs (AMD EPYC).", "Our DFT code, r²SCAN single point with band energies (21 atoms, 275 k-points, bands at 132 k-points): 37 s on 16 vCPUs (AMD EPYC).", "Together these used 37 vCPU-minutes."]}}